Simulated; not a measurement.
{"formula": "Ca2Zn15Ga2", "space_group": "R-3m", "property": "electric field gradients and quadrupole couplings", "method": {"name": "r²SCAN", "program": "dft", "known_error": "In our tests on 74 crystals, 83 quadrupole couplings of various elements lay typically 10% from the measured ones, and within 25% four times in five, though small ones can be far off."}, "notes": ["The gradients are for atoms at rest. Vzz is the tensor's principal value of largest size. A coupling is the size of eQVzz/h, for the isotope's tabulated quadrupole moment Q (Stone, IAEA, INDC(NDS)-0833, 2021). A site's number counts its element's sites in the structure's order."], "caution": "Some of these results are doubtful; see the notes after them.", "values": {"sites": {"Ca": {"Vzz_1e21_V_per_m2": 0.27, "asymmetry": 0.0, "isotope": "43Ca", "quadrupole_coupling_size_MHz": 0.264, "highest_NQR_line_MHz": 0.057}, "Zn1": {"Vzz_1e21_V_per_m2": -2.14, "asymmetry": 0.39, "isotope": "67Zn", "quadrupole_coupling_size_MHz": 6.32, "highest_NQR_line_MHz": 1.84}, "Zn2": {"Vzz_1e21_V_per_m2": 3.83, "asymmetry": 0.42, "isotope": "67Zn", "quadrupole_coupling_size_MHz": 11.3, "highest_NQR_line_MHz": 3.28}, "Zn3": {"Vzz_1e21_V_per_m2": 1.23, "asymmetry": 0.83, "isotope": "67Zn", "quadrupole_coupling_size_MHz": 3.63, "highest_NQR_line_MHz": 0.987}, "Ga": {"Vzz_1e21_V_per_m2": -6.49, "asymmetry": 0.0, "Vzz_axis": "along c (towards a neighbouring Ga)", "isotope": "69Ga", "quadrupole_coupling_size_MHz": 26.8, "highest_NQR_line_MHz": 13.4}}}, "structure": {"cell": {"a": 9.006, "c": 12.978}, "sites": [["Ca", "6c", 0, 0, 0.3365], ["Zn", "9d", 0.5, 0, 0.5], ["Zn", "18f", 0.3039, 0, 0], ["Zn", "18h", 0.1626, 0.8374, 0.4902], ["Ga", "6c", 0, 0, 0.0983]], "relaxed_in": "r²SCAN", "starting_structure": "a calculated one from the Alexandria database"}, "ground_state": {"method": "r²SCAN", "program": "dft", "energy_above_hull_meV_per_atom": 38, "magnetic_order": "none"}, "notes_on_the_results": {"notes": ["By Löwdin's projections, Ga's p orbital along the axis of Vzz holds 1.03 electrons, and the two across it 1.10 each on average. These counts move charge from anions to cations, so they compare only between sites with like neighbours, and to about 0.03 electron. In our tests an imbalance of under 0.2 electron followed the gradient poorly.", "At Ca, Zn1, Zn2 and Zn3, a coarser mesh of k-points may change the gradient by up to a quarter, or by 0.04 × 10²¹ V/m² where it is small.", "Where the asymmetry is near 1, Vzz's sign and axis say little."]}, "run_times": {"this_property": ["r²SCAN single point with electric field gradients, 2 runs (19 atoms): 16 s (400 k-points) and 17 s (720 k-points) on 16 vCPUs (AMD EPYC).", "r²SCAN single point (19 atoms, 400 k-points): 18 s on 16 vCPUs (AMD EPYC).", "Together these used 14 vCPU-minutes."]}}